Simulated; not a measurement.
{"film": "amorphous In–Zn oxide (In:Zn = 5:1)", "defect": "one added O", "series": "Added O atoms in amorphous In–Zn oxide (In:Zn = 5:1), from site to site", "method": "Plane-wave PAW DFT in our DFT code, at the one k-point (¼, ¼, ¼) and at the film's own fixed lattice. r²SCAN found the structures, with the middle of a smooth cutoff at 330 eV in the searches and then at 540 eV. HSE06, DD-PBE0 and HISS are single points at those structures, at 510 eV. DD-PBE0 has 1/ε∞ = 0.244 of exact exchange, by the film's calculated ε∞, and HISS is a double range-separated hybrid. An even number of electrons was relaxed without spin, and then tested for a lower magnetic state in r²SCAN, but in the hybrids only at a peroxide's saddles with a narrow gap. \"HSE06, relaxed\" is no single point, but has each structure converged again in HSE06. At each charge DFT relaxed starting structures about the site. Where a first round of those gave a form of the wanted sort, with an even number of electrons, a learned potential proposed more. The lowest form of that sort was taken, which needn't be the lowest in the cell. Where hops were searched, it then settled, step by step, into any lower minimum that it reaches with its charge kept, either over less than 0.2 eV or, if that minimum is no hop away, by a way no higher than its lowest hop. The film wasn't annealed about it. At −2 the added O is an oxide ion like the rest, and is taken to be the one that is left over when all O are matched to the perfect film's sites by the least movement. At 0 two O are bonded, as a peroxide. The first starts lay within about 3.5 Å of the chosen O, and were followed wherever they relaxed to. The charge −1, which has one hole within 4.2 Å of the added O, was searched from their forms. A single hole counts as trapped if two atoms have at least 0.45 of its spin in r²SCAN, by Hirshfeld's moments. r²SCAN tends to spread a hole, and to distort the film too little about it. It may find none where a hybrid would, and the hybrids' single points may bind one too weakly. That, or a missed form, would make the correlation energy U too low. So a hole was also relaxed in HSE06 directly, with the metals pushed back from one O near the defect, and the spin set there. It began from r²SCAN's lowest minimum, or from the form with no hole, and r²SCAN's starts may include its result. In \"HSE06, relaxed\", levels and comparisons between sites take the lower of the two forms, unless that hole went over 4.2 Å away. Where it's over 0.1 eV the lower, those comparisons leave out the other methods' values that involve this charge, as a film's means always do. They leave out those values in every method where HSE06's hole didn't stay at the defect, and r²SCAN's lies over 0.2 eV above one that spread or went elsewhere. A hop moves the defect by over 1.5 Å, or changes which anions are bonded to each other. It keeps its charge all the way, and in r²SCAN has a barrier back of at least 0.15 eV. Ways on which the charge leaves for a band weren't aimed at, and don't count. An oxide ion often moves by pushing on the next, so any O within 3 Å of it may make that move. But where the spare's own place moves no more than 1.5 Å, it's called a rearrangement, and isn't ranked among the ion's hops. A peroxide's paths were searched without spin, so a lower one on which its two holes part would be missed. A hop's barrier is r²SCAN's highest saddle over the start, with no zero-point energy or correction for images. Where it has several, those within 0.1 eV of that one were tested too, and some lower ones, as where its prefactor is large. So was every saddle at which a peroxide's bond is over 1.6 Å long, or shared with a third O, as the hybrids raise those. Its rate adds the waiting time over any of them that lengthens the wait by a quarter or more in some method. An untested one may still be the slowest. A rate is along that one way, and counts no time in any minimum but the start. A hop's end may fall further. A single hop may be undone, so these aren't the activation energies of diffusion. Climbing-image nudged elastic bands (NEBs) ran towards the likeliest neighbouring minima. A saddle was sought at each hump, and any that converged was relaxed down both sides, until saddles, or NEBs with no hump, joined the two ends, or a few rounds had run. The lowest hops found are given, with each sort of end in turn. Rates are from harmonic transition-state theory with quantum modes and no thermal expansion, times Skodje and Truhlar's tunnelling factor for a parabolic barrier. A prefactor is one saddle's rate divided by exp(−barrier/kT), so it includes the zero-point energy, which the barrier leaves out. Every method's rate has r²SCAN's prefactor, in which any other mode within 15 cm⁻¹ of zero counts as 15. The modes are the whole cell's, at the lower cutoff. Structures and charges are r²SCAN's. A way that was still unjoined after a few rounds of NEBs was dropped, unless those put it under every joined hop, in which case more were run. In, Ga and Zn count as bonded to O, F or N within 2.65, 2.35 and 2.5 Å, and to Cl within 0.35 more. Two anions are bonded within 2.1 Å, or 2.3 with Cl. A metal's count of O leaves out an added O₂. Its bond to O is broken or made if it passes that length by 0.15 Å on both sides.", "film's_making": "The film is modelled by 7 cubic, periodic and stoichiometric cells of 174 atoms, with no surface and no hydrogen of their own. A learned potential cooled each from a melt, at 30 K/ps from 1,900 to 700 K, at no pressure. Most compositions were cooled more slowly, but those like this one then tend to crystallise. 1 more of this film's cells was dropped for beginning to crystallise. r²SCAN relaxed the cells to zero pressure, though a cube keeps a shear stress of about 1 GPa, and aged them: it put a vacancy (neutral, and +2) or a proton at each O, or a hydride beside each metal atom, relaxed, undid that and relaxed again, and kept any form that was over 0.04 eV lower with no O–O or metal–metal bond. A wider search can still find lower ones. A sputtered or ALD film isn't made so, and its structure may differ.", "known_errors": "At 14 sites of seven such defects in two compositions, r²SCAN's search was repeated with about twice the starts and paths. Two, of F and Cl in an O's place, found lower starts and hadn't ended. Of the others' 14 lowest barriers, eight stayed within 0.05 eV, and six fell, by 3 to 23%, so a lower hop is often missed. Converged again in cells four times as large, in r²SCAN at the lower cutoff, 13 barriers moved by 0.06 eV (root mean square; 4% of their mean), and one of them by about 20%. Another, which moves 26 atoms, didn't converge there. At the same structures, 94 r²SCAN barriers, none of them O₂'s, differed in VASP by 0.05 eV (root mean square; 4% of their mean), and the oxide ion's by 9%. Against the RPA at the same structures, 131 barriers of F, Cl, N₂ and the oxide ion differed by 8% in r²SCAN, 4% in HSE06, 5% in DD-PBE0 and 14% in HISS (root mean squares, over their mean of 1.3 eV). But 31 of a peroxide were on average 5% under the RPA's in r²SCAN, and 28% over it in HSE06, 33% in DD-PBE0 and 55% in HISS. These defects' prefactors weren't tested, and nor was the harmonic approximation.", "lab_check": "We know of no measured barrier or rate that is surely this defect's, so these values are unchecked.", "cell": {"atoms": "In60 Zn12 O102", "side_Å": 13.31, "film's_density_g/cm³": 6.63}, "site": "cell 2, site 88, an O that was chosen at random, apart from its cell's others", "charges": [{"charge": "−2", "start": {"it_is": "an oxide ion", "its_anions": [{"atom": "O", "its_metals_(and_how_many_O_each_has)": "Zn at 1.98 Å (4 O), Zn at 2.14 Å (5 O), In at 2.18 Å (5 O), In at 2.21 Å (6 O)", "Bader_charge_e": -1.3}]}, "other_charges'_lowest_forms,_with_electrons_at_the_conduction_edge": {"0": {"away_Å": 4.9, "over_this_start,_with_that_move_but_no_barrier_eV": {"r²SCAN": 0.78, "HSE06": 0.86, "DD-PBE0": 1.43, "HISS": 1.54, "HSE06, relaxed": 0.91}}, "−1": {"away_Å": 0.1, "over_this_start,_with_that_move_but_no_barrier_eV": {"r²SCAN": 0.58, "HSE06": 0.98, "DD-PBE0": 1.26, "HISS": 1.53, "HSE06, relaxed": 0.98}}}, "search": "43 relaxations at neighbouring places, 35 NEBs and 29 saddles, some of which may be the same", "hops": [{"hop": "the spare oxide ion moves on", "the_spare's_place_moves,_whichever_O_takes_it,_by_Å": 3.55, "saddles_on_the_way": 1, "film's_change": {"furthest_move": "O by 2.07 Å", "move_over_0.5_Å": "8 O, 3 Zn and 1 In", "bonds_broken": "5 In–O and 4 Zn–O", "bonds_made": "4 In–O and 4 Zn–O"}, "saddle": {"its_unstable_mode_moves_most": "O", "moving_O's_metals": "In at 2.12 Å (5 O), In at 2.15 Å (6 O), Zn at 2.37 Å (4 O), Zn at 2.45 Å (5 O)", "atoms_within_3.5_Å_of_the_moving_O_xyz": "O 0.00 0.00 0.00; In -0.18 -1.29 1.68; In 1.00 -1.33 -1.36; Zn -2.11 -0.64 -0.86; Zn 2.14 0.71 0.96; O -0.95 -1.01 -2.37; O 0.70 -2.69 0.36; Zn -2.45 0.90 1.29; O 2.85 -0.86 -0.11; O 1.70 -0.61 2.41; O -1.59 -0.13 2.57; O 0.82 1.28 -2.99; O -3.25 0.91 -0.48", "imaginary_wavenumber_cm⁻¹": 137}, "end": {"it_is": "an oxide ion", "its_anions": [{"atom": "O", "its_metals_(and_how_many_O_each_has)": "Zn at 1.95 Å (4 O), In at 2.08 Å (5 O), In at 2.17 Å (5 O)", "Bader_charge_e": -1.25}]}, "end_over_the_start_eV": {"r²SCAN": 0.17, "HSE06": 0.1, "DD-PBE0": 0.11, "HISS": -0.04, "HSE06, relaxed": 0.07}, "barrier_eV": {"r²SCAN": 0.68, "HSE06": 0.72, "DD-PBE0": 0.72, "HISS": 0.73, "HSE06, relaxed": 0.68}, "barrier's_range_across_methods": {"eV": 0.05, "percent_of_their_mean": 7}, "zero-point_change_eV": 0.01, "rates": {"100 °C": {"prefactor_THz": 4.1, "log10_of_the_rate_per_second": {"r²SCAN": 3.4, "HSE06": 2.9, "DD-PBE0": 2.9, "HISS": 2.8, "HSE06, relaxed": 3.4}, "range_in_decades": 0.7}, "250 °C": {"prefactor_THz": 4.4, "log10_of_the_rate_per_second": {"r²SCAN": 6.1, "HSE06": 5.7, "DD-PBE0": 5.7, "HISS": 5.6, "HSE06, relaxed": 6.1}, "range_in_decades": 0.5}, "400 °C": {"prefactor_THz": 4.5, "log10_of_the_rate_per_second": {"r²SCAN": 7.6, "HSE06": 7.3, "DD-PBE0": 7.3, "HISS": 7.2, "HSE06, relaxed": 7.5}, "range_in_decades": 0.4}}}, {"hop": "the spare oxide ion moves on", "the_spare's_place_moves,_whichever_O_takes_it,_by_Å": 3.55, "saddles_on_the_way": 1, "film's_change": {"furthest_move": "O by 1.92 Å", "move_over_0.5_Å": "5 O, 2 Zn and 1 In", "bonds_broken": "1 In–O and 3 Zn–O", "bonds_made": "3 In–O and 1 Zn–O"}, "saddle": {"its_unstable_mode_moves_most": "O", "moving_O's_metals": "Zn at 1.89 Å (4 O), Zn at 1.97 Å (4 O), In at 2.11 Å (5 O)", "atoms_within_3.5_Å_of_the_moving_O_xyz": "O 0.00 0.00 0.00; Zn 0.93 -0.19 1.64; Zn -1.76 0.42 -0.78; In -0.10 -1.96 -0.78; O -1.69 -1.07 -1.82; Zn 2.56 -0.40 -0.92; O 1.95 -1.95 -0.12; O -0.30 1.07 2.66; O 0.99 2.76 0.27; In -0.92 2.63 1.39; O -2.29 2.11 -0.14; O -0.62 -2.92 0.98", "imaginary_wavenumber_cm⁻¹": 82}, "end": {"it_is": "an oxide ion", "its_anions": [{"atom": "O", "its_metals_(and_how_many_O_each_has)": "Zn at 1.93 Å (4 O), In at 2.06 Å (6 O), In at 2.17 Å (5 O)", "Bader_charge_e": -1.26}]}, "end_over_the_start_eV": {"r²SCAN": 0.59, "HSE06": 0.67, "DD-PBE0": 0.67, "HISS": 0.75, "HSE06, relaxed": 0.66}, "barrier_eV": {"r²SCAN": 0.75, "HSE06": 0.82, "DD-PBE0": 0.82, "HISS": 0.83, "HSE06, relaxed": 0.82}, "barrier's_range_across_methods": {"eV": 0.09, "percent_of_their_mean": 11}, "zero-point_change_eV": 0.02, "rates": {"100 °C": {"prefactor_THz": 0.38, "log10_of_the_rate_per_second": {"r²SCAN": 1.5, "HSE06": 0.4, "DD-PBE0": 0.5, "HISS": 0.3, "HSE06, relaxed": 0.5}, "range_in_decades": 1.2}, "250 °C": {"prefactor_THz": 0.42, "log10_of_the_rate_per_second": {"r²SCAN": 4.4, "HSE06": 3.7, "DD-PBE0": 3.7, "HISS": 3.6, "HSE06, relaxed": 3.7}, "range_in_decades": 0.8}, "400 °C": {"prefactor_THz": 0.43, "log10_of_the_rate_per_second": {"r²SCAN": 6.1, "HSE06": 5.5, "DD-PBE0": 5.5, "HISS": 5.4, "HSE06, relaxed": 5.5}, "range_in_decades": 0.7}}}], "barriers_of_the_other_hops_that_were_found,_in_r²SCAN_at_the_lower_cutoff_eV": [1.29, 1.5, 1.58, 2.29, 2.57], "notes": ["While its hops were searched, it settled 0.18 eV under the first search's lowest form, in r²SCAN, and they start from there.", "r²SCAN's search also met a minimum 0.17 eV under the start, with the defect 3.4 Å away and 8 of the atoms moved by over 0.5 Å.", "In r²SCAN, another charge's lowest form lies under the top of every hop that was found, so it may sooner change its charge. Doing so in place may take more."]}, {"charge": "0", "start": {"it_is": "a peroxide ion", "bonds": ["O–O at 1.498 Å"], "its_anions": [{"atom": "O", "its_metals_(and_how_many_O_each_has)": "Zn at 1.95 Å (4 O), In at 2.36 Å (6 O)", "Bader_charge_e": -0.72}, {"atom": "O", "its_metals_(and_how_many_O_each_has)": "Zn at 2.12 Å (4 O), In at 2.15 Å (6 O)", "Bader_charge_e": -0.7}]}, "other_charges'_lowest_forms,_with_electrons_at_the_conduction_edge": {"−1": {"away_Å": 4.9, "over_this_start,_with_that_move_but_no_barrier_eV": {"r²SCAN": -0.2, "HSE06": 0.11, "DD-PBE0": -0.17, "HISS": -0.02, "HSE06, relaxed": 0.08}}, "−2": {"away_Å": 4.9, "over_this_start,_with_that_move_but_no_barrier_eV": {"r²SCAN": -0.78, "HSE06": -0.86, "DD-PBE0": -1.43, "HISS": -1.54, "HSE06, relaxed": -0.91}}}, "search": "36 relaxations at neighbouring places, 17 NEBs and 19 saddles, some of which may be the same", "hops": [{"hop": "the O–O bond passes to another pair of O", "saddles_on_the_way": 3, "film's_change": {"furthest_move": "O by 2.36 Å", "move_over_0.5_Å": "3 O", "bonds_broken": "2 In–O and 1 Zn–O", "bonds_made": "3 In–O and 1 Zn–O"}, "saddle": {"its_unstable_mode_moves_most": "O", "bonds": ["O–O at 1.956 Å", "O–O at 2.000 Å"], "its_anions": [{"atom": "O", "its_metals_(and_how_many_O_each_has)": "In at 2.11 Å (5 O), In at 2.11 Å (6 O), In at 2.24 Å (6 O)", "Bader_charge_e": -1.01}, {"atom": "O", "its_metals_(and_how_many_O_each_has)": "Zn at 1.94 Å (4 O), Zn at 2.04 Å (4 O), In at 2.14 Å (6 O)", "Bader_charge_e": -1.03}, {"atom": "O", "its_metals_(and_how_many_O_each_has)": "In at 2.27 Å (6 O), In at 2.32 Å (6 O), In at 2.34 Å (6 O)", "Bader_charge_e": -0.71}], "moving_O's_metals": "In at 2.27 Å (6 O), In at 2.32 Å (6 O), In at 2.34 Å (6 O)", "atoms_within_3.5_Å_of_the_moving_O_xyz": "O 0.00 0.00 0.00; O 1.56 1.17 -0.03; O -1.73 -1.00 0.15; In -1.65 0.75 1.37; In 1.84 -0.46 -1.33; In -0.17 2.02 -1.16; O -0.13 2.02 2.03; O 0.61 0.89 -2.70; O -2.01 2.22 -0.20; In 1.90 1.50 2.03; O 1.07 -2.33 -1.98; Zn -1.92 -2.11 1.85", "imaginary_wavenumber_cm⁻¹": 251}, "end": {"it_is": "a peroxide ion", "bonds": ["O–O at 1.553 Å"], "its_anions": [{"atom": "O", "its_metals_(and_how_many_O_each_has)": "In at 2.16 Å (5 O), In at 2.26 Å (6 O), In at 2.43 Å (6 O)", "Bader_charge_e": -0.75}, {"atom": "O", "its_metals_(and_how_many_O_each_has)": "In at 2.18 Å (6 O), In at 2.34 Å (6 O), In at 2.34 Å (6 O)", "Bader_charge_e": -0.73}]}, "end_over_the_start_eV": {"r²SCAN": 0.6, "HSE06": 0.68, "DD-PBE0": 0.68, "HISS": 0.73}, "barrier_eV": {"r²SCAN": 0.95, "HSE06": 1.41, "DD-PBE0": 1.41, "HISS": 1.78, "HSE06, relaxed": 1.39}, "barrier's_range_across_methods": {"eV": 0.83, "percent_of_their_mean": 60}, "zero-point_change_eV": -0.04, "rates": {"100 °C": {"prefactor_THz": 4.0, "log10_of_the_rate_per_second": {"r²SCAN": -0.2, "HSE06": -6.4, "DD-PBE0": -6.4, "HISS": -11.5, "HSE06, relaxed": -6.2}, "range_in_decades": 11.2}, "250 °C": {"prefactor_THz": 3.2, "log10_of_the_rate_per_second": {"r²SCAN": 3.3, "HSE06": -1.0, "DD-PBE0": -1.1, "HISS": -4.7, "HSE06, relaxed": -0.9}, "range_in_decades": 8.0}, "400 °C": {"prefactor_THz": 3.0, "log10_of_the_rate_per_second": {"r²SCAN": 5.4, "HSE06": 1.9, "DD-PBE0": 1.9, "HISS": -0.9, "HSE06, relaxed": 2.0}, "range_in_decades": 6.2}}, "notes": ["At the end, relaxing in HSE06 led to another structure, with a move of 0.6 Å, so that has no value."]}], "barriers_of_the_other_hops_that_were_found,_in_r²SCAN_at_the_lower_cutoff_eV": [1.5, 1.54, 1.75, 1.92], "notes": ["In r²SCAN, HSE06, DD-PBE0, HISS and relaxed HSE06, another charge's lowest form lies under the top of every hop that was found, so it may sooner change its charge in a film that has free electrons. Doing so in place may take more."]}], "note_on_the_runs": "A run of rough relaxations has up to four, with the time of all and the steps of the longest.", "run_times": ["rough r²SCAN relaxations of a search, in our DFT code, 21 runs (175 atoms): 380 to 2,893 s each on 4 vCPUs (AMD EPYC, Intel Xeon).", "rough r²SCAN bands, with their saddles and descents, in our DFT code, 52 runs (175 atoms): 172 to 4,950 s each on 4 vCPUs (AMD EPYC, AMD EPYC 9755, Intel Xeon).", "r²SCAN saddle search and single point, in our DFT code, 3 runs (175 atoms): 255 to 527 s each on 8 vCPUs (AMD EPYC, AMD EPYC 9755, Intel Xeon).", "single points in HSE06, DD-PBE0, HISS, with the search for lower states, in our DFT code, 6 runs (175 atoms): 43 to 48 s each on one H100.", "HSE06 saddle search and single point, in our DFT code, 3 runs (175 atoms): 34 to 78 s each on one H100.", "r²SCAN relaxation and single point, in our DFT code, 3 runs (175 atoms): 222 to 776 s each on 8 vCPUs (AMD EPYC, Intel Xeon).", "HSE06 relaxation and single point, in our DFT code, 3 runs (175 atoms): 22 to 27 s each on one H100.", "the whole cell's rough r²SCAN force constants, by finite differences, in our DFT code, 5 runs (175 atoms): 210 to 247 s each on one H100."]}